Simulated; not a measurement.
{"formula": "PtSi2", "space_group": "Pnnm", "property": "Bader charges", "method": {"name": "r²SCAN, with Bader's analysis of the density", "program": "our DFT code", "known_error": "In our tests on over 100 crystals, our DFT code's and VASP's mean charges of an element differed by 0.01 e in the median, and by about 0.3 e at most, in perchlorates, where our DFT code's match a calculation with all the electrons."}, "notes": ["A Bader charge is not an oxidation state: in a salt it's usually smaller, and in an alloy it also counts how the atoms share the space.", "Our own script averages the atoms' charges, and gives any maximum of the density on a bond between two like atoms of a non-metal or metalloid to those atoms.", "Electrons between the atoms, as in an electride, count as an atom's unless the density has a maximum there.", "The values leave out spin–orbit coupling."], "structure": {"cell": {"a": 5.621, "b": 6.05, "c": 2.821}, "sites": [["Pt", "2a", 0, 0, 0], ["Si", "4g", 0.1629, 0.3773, 0]], "relaxed_in": "r²SCAN", "starting_structure": "a calculated one from the Alexandria database"}, "values": {"mean_charges_e": {"Pt": -1.37, "Si": 0.69}, "mean_basin_volumes_Å3": {"Pt": 21.1, "Si": 13.4}}, "ground_state": {"method": "r²SCAN", "program": "our DFT code", "energy_above_hull_meV_per_atom": 42, "magnetic_order": "none"}, "notes_on_the_results": {"notes": ["The remaining notes are on the crystal's structure and ground state.", "Another structure of this formula, one built by analogy with a form of NiSi₂, in space group Fm-3m, lies 11 meV per atom below the crystal."]}, "run_times": {"this_property": ["Our DFT code, r²SCAN single point with Bader charges (6 atoms, 864 k-points): 17 s on 4 vCPUs (AMD EPYC)."]}}